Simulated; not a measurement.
{"material": "amorphous Zr₈₁Ti₁₉ oxide", "nominal_atomic_percent": {"O": 66.67, "Ti": 6.33, "Zr": 27.0}, "how_its_cells_were_made": "The learned potential PET-MAD-S 1.6 cooled 6 melts of about 100 atoms (starting temperature 3300 to 3800 K) at 73 to 740 K/ps, with its pressure corrected to DFT's, to 45% of their starting temperature, and then to 300 K in a few ps. VASP, in r²SCAN+rVV10 without spin, then relaxed each glass's atoms and volume at 0 K. Springs kept the hot anions from pairing. So fast a quench leaves more disorder than a real glass has, and the composition may really crystallise or unmix.", "cell": "Number 1 of 6. One cell's values scatter about the glass's.", "atoms_in_the_cell": {"O": 66, "Ti": 6, "Zr": 27}, "structure": {"method": "A learned potential's quench, last relaxed in r²SCAN+rVV10 by our DFT code.", "cubic_cell_side_angstrom": 10.87, "positions_angstrom": {"O": [[7.21, 5.13, 9.49], [0.96, 7.13, 10.14], [2.31, 3.41, 2.43], [10.14, 2.07, 1.19], [5.21, 2.77, 5.85], [1.6, 2.69, 9.12], [4.57, 2.3, 8.69], [2.03, 10.19, 6.32], [5.68, 10.53, 3.05], [6.97, 2.93, 8.26], [10.34, 4.66, 3.56], [2.44, 7.49, 7.29], [8.43, 10.38, 4.08], [4.0, 5.86, 5.98], [10.51, 6.54, 1.52], [7.88, 3.88, 2.83], [6.62, 7.73, 9.92], [5.64, 5.24, 0.71], [0.13, 7.45, 6.01], [6.64, 2.57, 0.17], [6.82, 1.72, 4.32], [4.43, 5.52, 9.09], [5.04, 4.17, 3.7], [1.39, 4.5, 5.59], [4.68, 0.09, 6.12], [8.57, 5.23, 0.76], [4.52, 2.0, 2.39], [2.86, 5.86, 1.19], [2.45, 0.01, 8.71], [10.84, 9.14, 8.39], [5.97, 8.2, 3.85], [7.28, 5.89, 4.21], [0.97, 7.01, 3.52], [9.65, 6.15, 8.69], [2.85, 2.02, 4.67], [8.45, 3.14, 5.78], [4.55, 8.31, 1.1], [0.21, 9.78, 3.86], [7.0, 5.28, 6.57], [10.28, 10.68, 6.17], [4.0, 3.24, 0.11], [1.84, 1.45, 0.54], [9.53, 9.68, 1.62], [3.27, 8.29, 4.55], [7.63, 0.61, 6.79], [10.48, 1.02, 9.46], [0.82, 2.0, 6.44], [3.69, 8.52, 9.45], [5.31, 10.51, 8.58], [0.95, 1.09, 2.9], [5.12, 8.17, 6.89], [7.52, 7.28, 1.65], [2.01, 8.77, 1.58], [10.29, 4.07, 7.21], [6.8, 9.97, 0.83], [9.98, 1.65, 4.38], [7.97, 1.26, 1.97], [1.5, 5.38, 8.32], [0.7, 4.28, 0.55], [3.15, 3.87, 7.24], [9.58, 3.57, 9.96], [8.0, 8.19, 6.13], [2.84, 5.41, 3.73], [3.16, 10.81, 3.41], [9.17, 7.86, 3.55], [4.47, 0.25, 0.21]], "Ti": [[8.27, 1.09, 5.23], [0.18, 2.41, 10.44], [6.96, 6.33, 0.08], [1.32, 3.66, 7.58], [2.53, 1.58, 2.24], [3.34, 5.74, 7.75]], "Zr": [[1.17, 5.19, 2.44], [5.84, 1.31, 7.44], [3.71, 9.43, 7.41], [6.38, 7.21, 5.71], [10.38, 5.57, 10.54], [4.76, 1.11, 4.41], [4.14, 4.33, 1.83], [9.67, 8.88, 5.36], [2.13, 6.86, 5.15], [6.01, 0.96, 1.38], [8.3, 4.42, 7.88], [3.45, 3.95, 5.16], [0.52, 0.08, 7.93], [0.14, 8.43, 2.31], [10.46, 3.45, 5.26], [1.25, 0.48, 4.93], [6.81, 3.94, 4.72], [5.54, 3.85, 9.69], [7.43, 9.09, 2.64], [5.45, 9.3, 10.25], [9.81, 0.55, 2.56], [0.39, 7.27, 8.06], [2.77, 7.59, 0.15], [8.38, 3.1, 1.0], [3.25, 1.42, 9.9], [4.12, 9.05, 2.96], [8.69, 5.9, 2.79]]}}, "density": {"method": "The volume that VASP's r²SCAN+rVV10 gave after the learned potential's quench.", "known_error": "It was 4% from the measured density (root mean square) in 45 oxide glasses and dense films.", "g_per_cm3": 4.92}, "thermal_conductivity": {"method": "Calculated by the harmonic theory of Allen and Feldman, in r²SCAN+rVV10 without spin, by our plane-wave PAW DFT code. That relaxed the cell's atoms again at its volume, to 0.003 eV/Å, and found its force constants by perturbation theory, at 500 eV and Γ. They were interpolated to 4×4×4 wavevectors, with the long-ranged forces of the Born charges. A mode's diffusivity sums its couplings to the others by the heat flux, and we gave that sum's delta function a Gaussian's standard deviation of 1.2 meV, which is four spacings of the lower half of the modes. The modes have Bose–Einstein statistics, and the structure is frozen at every temperature. Anharmonicity, the long free paths of sound waves, any electrons' heat and a film's interfaces are left out.", "known_error": "It usually reads low, and it failed its check on films. For about 55 bulk oxide glasses at room temperature, it gave a median 0.8 of the measured value, and 0.65 to 1.1 for eight in ten. About a quarter of those were measured as diffusivities, which we multiplied by our own heat capacities. For 19 oxide and nitride films the median was 0.8 too, but that range was 0.5 to 1.6, and it predicted the changes between one laboratory's films no better than assuming none. In–Zn and In–Ga–Zn oxides read 0.45 to 0.75, and no oxide of Hf or Zr could be checked. Other temperatures are nearly unchecked, and the cold values can be much lower still, as Si₃N₄'s was at 100 K.", "cautions": ["Some of these results are doubtful; see the notes after them."], "at_300_k_w_per_m_k": 0.944, "along_x_y_and_z_at_300_k_w_per_m_k": [0.944, 0.946, 0.941], "by_temperature_w_per_m_k": {"100 K": 0.436, "150 K": 0.631, "200 K": 0.773, "250 K": 0.873, "300 K": 0.944, "400 K": 1.03, "500 K": 1.08, "600 K": 1.11}, "notes_on_the_results": {"cautions": ["In this cell, the Bragg reflections are near or over our limit for a glass, so there may be some crystalline order."]}}, "dielectric_response": {"method": "Perturbation theory in r²SCAN+rVV10 by our DFT code, on a shifted 2×2×2 mesh, with the ions' part from the harmonic modes at Γ. One soft mode can dominate that part in a cell.", "known_error": "These weren't themselves checked against measurements. In 356 oxide cells both constants were a median 2% above those of a method in VASP, whose static constant erred by about 25% against measured oxides. That one was 1.6 to 1.8 times too high for five of nine films with much La or Zr, and only 0.4 to 0.6 of the four highest measured constants, those of Nb₂O₅, SrTa₂O₆, LaLuO₃ and a bismuth borate.", "electronic_dielectric_constant": 4.6, "static_dielectric_constant": 22.3, "mean_born_charges_e": {"O": -2.57, "Ti": 4.84, "Zr": 5.22}}, "notes_on_the_results": {"remarks": ["2 of the 6 melts showed Bragg peaks at first, and ended amorphous only when cooled again, faster."]}, "run_times": ["r²SCAN+rVV10 relaxation, perturbation theory with a field and Allen–Feldman sums in our DFT code (99 atoms): 529 s on 16 vCPUs (AMD EPYC)."]}